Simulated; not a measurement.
{"formula": "Zn7(SO4)2(OH)10", "space_group": "P-1", "property": "relaxed structure and formation energy", "method": {"name": "r²SCAN", "program": "dft", "known_error": "On oxides and halides in our tests, it missed measured formation enthalpies by 0.07 eV per atom and volumes by 1% on average. Its competing phases and elements may have used any of our builds. Put on one zero, their energies agreed within 0.13 meV per atom in nine of ten, but about one magnetic run in fifty ended in another state."}, "notes": ["A learned potential took the relaxation's first steps, and DFT finished it. No distortion of lower symmetry was looked for, except any that an order of spins or orbitals brings, so the crystal may be unstable against one.", "The hull is built from a list of measured and predicted phases of these elements, in the same method. Most of those were relaxed by a learned potential and then loosely by DFT, which in a few left the potential's cell as it was.", "The formation energy leaves out zero-point energy, which matters with so much hydrogen.", "A label such as Zn1 counts that element's sites, in the structure's order.", "The formation energy is relative to hcp Zn, H₂ molecules, orthorhombic S₈ and O₂ molecules.", "Our list of phases has no other structure of this formula, so none was compared.", "The gap in r²SCAN is typically 20 to 30% too narrow, by our tests."], "structure": {"cell": {"a": 5.452, "b": 8.013, "c": 8.941, "alpha": 67.11, "beta": 85.32, "gamma": 84.61}, "sites": [["Zn", "1a", 0, 0, 0], ["Zn", "2i", -0.0009, 0.6584, 0.332], ["Zn", "2i", 0.4605, 0.6512, 0.6066], ["Zn", "2i", 0.4963, 0.8127, 0.1883], ["H", "2i", 0.1089, 0.3222, 0.4009], ["H", "2i", 0.2297, -0.0064, 0.7445], ["H", "2i", 0.2248, 0.6607, 0.0631], ["H", "2i", 0.2163, 0.8929, 0.4005], ["H", "2i", 0.253, 0.4458, 0.8498], ["S", "2i", 0.2848, 0.221, 0.1766], ["O", "2i", 0.0879, 0.1553, 0.3037], ["O", "2i", 0.1855, 0.402, 0.4401], ["O", "2i", 0.196, 0.0893, 0.7857], ["O", "2i", 0.1988, 0.7513, 0.1107], ["O", "2i", 0.2326, 0.4073, 0.0639], ["O", "2i", 0.2898, 0.7751, 0.4065], ["O", "2i", 0.2966, 0.435, 0.7453], ["O", "2i", 0.3189, 0.0979, 0.0827], ["O", "2i", 0.4767, 0.7961, 0.7435]], "relaxed_in": "r²SCAN", "before_relaxation": {"source": "a calculated one from the Materials Project", "space_group": "P-1", "cell": {"a": 5.572, "b": 8.166, "c": 9.03, "alpha": 67.1, "beta": 86.34, "gamma": 85.51}, "sites": [["Zn", "1a", 0, 0, 0], ["Zn", "2i", 0.003, 0.6557, 0.3298], ["Zn", "2i", 0.4672, 0.6474, 0.6077], ["Zn", "2i", 0.4989, 0.8099, 0.1872], ["H", "2i", 0.1052, 0.3211, 0.4007], ["H", "2i", 0.2152, 0.0034, 0.7398], ["H", "2i", 0.2171, 0.6689, 0.0545], ["H", "2i", 0.2285, 0.8879, 0.3989], ["H", "2i", 0.2588, 0.4451, 0.8542], ["S", "2i", 0.2886, 0.2137, 0.1818], ["O", "2i", 0.1029, 0.1409, 0.3111], ["O", "2i", 0.1814, 0.4023, 0.4385], ["O", "2i", 0.191, 0.095, 0.785], ["O", "2i", 0.1978, 0.7541, 0.1069], ["O", "2i", 0.2246, 0.396, 0.0707], ["O", "2i", 0.296, 0.7697, 0.4059], ["O", "2i", 0.2983, 0.4355, 0.7492], ["O", "2i", 0.3231, 0.0938, 0.0868], ["O", "2i", 0.4729, 0.7955, 0.7422]]}}, "values": {"formation_energy_eV_per_atom": -1.403, "energy_above_hull_meV_per_atom": 0, "cohesive_energy_eV_per_atom": 3.85, "band_gap_eV": 3.69, "gap_is_direct": false, "least_direct_gap_eV": 3.72, "density_g_per_cm3": 3.8, "volume_Å3_per_atom": 9.67, "magnetic_order": "none", "dimensions_of_bonding": 3, "is_polar": false, "nearest_neighbours_Å": {"H–O": 0.97, "S–O": 1.46, "Zn–O": 1.94}, "neighbours": {"Zn1, Zn2 and Zn4": "6 O at 1.98 to 2.41 Å [ZnO₆ octahedron, uneven bonds, angles 79 to 104°]", "Zn3": "4 O (2 at 1.94, 1 at 1.98 and 1 at 2.00 Å) [ZnO₄ tetrahedron, angles 102 to 115°]", "H1, H2 and H5": "1 O at 0.97 to 0.98 Å, facing 1 O at 1.81 to 1.98 Å (O–H···O 143 to 163°)", "H3 and H4": "1 O at 0.97 Å, facing 1 O at 2.02 Å (O–H···O 155 to 160°)", "S": "4 O at 1.46 to 1.52 Å", "O1 and O5": "1 S at 1.46 to 1.47 Å", "O2, O3, O4, O6 and O7": "1 H at 0.97 to 0.98 Å and 3 Zn at 1.94 to 2.18 Å", "O8": "1 S at 1.52 Å and 3 Zn (2 at 2.26 and 1 at 2.41 Å)", "O9": "1 S at 1.50 Å and 1 Zn at 2.00 Å (S–O–Zn 117°)"}, "shortest_distances_of_other_pairs_Å": {"Zn–Zn": 3.06}, "lowest_mixture_of_other_formulas": [{"formula": "ZnSO4·H2O", "space_group": "C2/c", "share_of_atoms": 0.486, "formation_energy_eV_per_atom": -1.427, "structure_is_from": "the Materials Project"}, {"formula": "Zn(OH)2", "space_group": "P2_12_12_1", "share_of_atoms": 0.405, "formation_energy_eV_per_atom": -1.282, "structure_is_from": "the Materials Project"}, {"formula": "ZnO", "space_group": "P6_3mc", "share_of_atoms": 0.108, "formation_energy_eV_per_atom": -1.636, "structure_is_from": "the Materials Project"}], "energy_above_that_mixture_meV_per_atom": -12}, "notes_on_the_results": {"notes": ["Through its 4 to 6 O, each Zn shares edges with 0 to 6 Zn, and corners with 0 to 6 Zn (Zn–O–Zn 117 to 128°) and 0 to 2 S. Through its 4 O, S shares corners with 4 Zn.", "The relaxed crystal is itself among the listed phases, one from the Materials Project, and the Materials Project or the COD lists a sample in its space group.", "No moments survive from a start with parallel spins.", "The band gap is indirect, from the zone-boundary point k = (0.5, 0.5, 0.5) to Γ. The least direct gap lies at Γ. Here k is in the reciprocal axes of the conventional cell."]}, "run_times": {"relaxation_and_ground_state": ["The learned potential PET-MAD, first guess at the structure, which DFT may not use (37 atoms): 23 s on 4 vCPUs (AMD EPYC).", "r²SCAN single point, 2 runs (37 atoms): 14 s (36 k-points, spin-polarised) and 20 s (112 k-points) on 16 vCPUs (AMD EPYC).", "r²SCAN relaxation (37 atoms, 36 k-points, 7 steps): 20 s on 16 vCPUs (AMD EPYC).", "r²SCAN single point with band energies, 2 runs (37 atoms, 36 k-points): 11 s (bands at 37 k-points) and 26 s (bands at 113 k-points) on 16 vCPUs (AMD EPYC).", "Together these used 26 vCPU-minutes."]}}